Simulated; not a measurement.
{"material": "amorphous InGaZnO₄", "defect": "interstitial Al", "method": "These results are calculated by density functional theory, in the hybrid HSE06 unless a key names another functional. The film is modelled by 6 periodic cells, with no surface, which were chosen from 8 for a low energy and a wide gap. First the learned potential PET-MAD-S 1.6 quenched them from the melt at about 60 K/ps, with springs to keep hot anions from pairing. r²SCAN then aged each by keeping whichever of over 100 local disturbances lowered it, and r²SCAN+rVV10 relaxed it to zero stress. Plain r²SCAN then relaxed its atoms once more. Each site is a random hollow of a cell. The film only relaxes about the defect, and isn't melted or annealed with it, so an impurity that was there during growth may be bonded otherwise. The search can move the defect by a bond or more, and to another place at each charge. Our plane-wave PAW DFT code relaxed each charge at fixed volume and spin, first in r²SCAN (500 eV) from distorted starts and from the neighbouring charges' structures, and then in HSE06 (450 eV) from the best of those, at the k-point (¼, ¼, ¼), with Γ too for the band edges. Spin–orbit coupling and zero-point motion are left out. Charged cells have Kumagai and Oba's correction, and vertical levels that of Gake et al., both in our own code, with the film's dielectric constants from perturbation theory in r²SCAN, at Γ in one to three of its cells.", "known_error": "In our tests, mostly on vacancies, H and main-group guests in oxides and nitrides, a site's thermodynamic level in HSE06 moved by 0.05 eV in VASP at the same structures (root mean square), by 0.2 in a cell four times as large, and by 0.2 with 60% more starts, which moved a mean of six sites by 0.1. Most hardly moved, and a few by 1 eV or more. Those starts moved HSE06's vertical levels by 0.4 eV, and formation energies in both HSE06 and r²SCAN by 0.2, apart from two sites in Si₃N₄. Where we compared them, HSE06's gaps of such cells lay from about 1.5 eV under measured ones (SiO₂ and AlN) to about 1 over (Nb₂O₅), so whether a level near an edge is in a real film's gap isn't settled.", "check_against_measurements": "In HSE06, eleven vertical levels in amorphous oxides were 0.9 eV from measured absorption, photoemission and detrapping energies (root mean square), which misses our bar of 0.6, though an absorption also has the attraction that these leave out. The error in a change was 1.2 eV, against 2.1 for predicting none. HSE06's thermodynamic levels in two silicate glasses failed against redox potentials in melts: under 80% of pairs were in order, and changes were worse than predicting none. A melt compensates each charge and these cells don't, and the errors follow the defect's charge, by about 1 eV for each unit.", "definitions": "A level is the Fermi level at which two relaxed charges are equal in energy, whatever barrier lies between them. A vertical level keeps the atoms of its first charge, and has no attraction between electron and hole. Each method's edges are its own highest filled and lowest empty levels of the same cell with nothing added. They can be tail states, and they and the film's own traps can lie on the miscoordinated atoms that a fast quench leaves. U is the level at which a charge gains an electron less that at which it loses one. It is given only at sites where every carrier is on or beside the defect, and the spin on the Al changes in both steps with no bond between anions made or broken, so its mean needn't be the difference of the mean levels. A carrier counts as spread if under about half of it lies in a sphere of 15 atoms' volume. So small a cell can't hold a shallow, hydrogen-like state. A state with no unpaired electron is spin-restricted. Each method has its own state of each charge, which is the lowest that it found, except that one with a spread carrier has to be 0.7 eV lower to count, and one with a carrier trapped elsewhere 0.5 eV. Charges that weren't tried can be lower, as the film itself can trap further carriers. A bond is any contact within 0.45 Å of the covalent radii's sum that no third atom bridges at over 80°. Formation energies have the Fermi level at the method's own valence edge, and exchange atoms with fcc Al. They leave out what the glass itself gained, where undoing the defect shows a gain. If the Al held all the change, its formal valence would be the charge.", "charges_tried": ["+3", "+2", "+1"], "sites": 6, "levels": [{"charges": "+3/+2", "above_valence_edge_in_hse06_ev": {"mean": 2.67, "sites": 1}, "below_conduction_edge_in_hse06_ev": {"mean": 0.1, "sites": 1}, "above_valence_edge_by_site_in_hse06_ev": [2.67, null, null, null, null, null], "above_valence_edge_in_r2scan_ev": {"mean": 1.72, "sites": 1}, "notes_on_hse06": ["At 5 of the 6 sites there is no value, as a carrier is spread over the cell at charge +2.", "At 1 of the 6 sites a carrier lies mainly on the film's atoms beyond the defect's first neighbours at charge +2, in a trap that the film has anyway or that the defect made."]}, {"charges": "+2/+1", "above_valence_edge_in_hse06_ev": {"mean": 2.06, "sites": 1}, "below_conduction_edge_in_hse06_ev": {"mean": 0.71, "sites": 1}, "above_valence_edge_by_site_in_hse06_ev": [2.06, null, null, null, null, null], "above_valence_edge_in_r2scan_ev": {"mean": 1.19, "sites": 1}, "notes_on_hse06": ["At 4 of the 6 sites there is no value, as a carrier is spread over the cell at charge +2 and +1.", "At 1 of the 6 sites a carrier lies mainly on the film's atoms beyond the defect's first neighbours at charge +2 and +1, in a trap that the film has anyway or that the defect made.", "At 1 of the 6 sites there is no value, as a carrier is spread over the cell at charge +2."]}, {"charges": "+3/+1", "above_valence_edge_in_hse06_ev": {"mean": 2.56, "standard_deviation": 0.27, "sites": 2}, "below_conduction_edge_in_hse06_ev": {"mean": 0.08, "standard_deviation": 0.46, "sites": 2}, "above_valence_edge_by_site_in_hse06_ev": [2.37, null, null, null, 2.75, null], "above_valence_edge_in_r2scan_ev": {"mean": 1.46, "sites": 1}, "notes_on_hse06": ["At 4 of the 6 sites there is no value, as a carrier is spread over the cell at charge +1.", "At 2 of the 6 sites a carrier lies mainly on the film's atoms beyond the defect's first neighbours at charge +1, in a trap that the film has anyway or that the defect made.", "At 1 of the 6 sites it lies above the conduction edge, so charge +1 is at best metastable."]}], "states_in_hse06": [{"charge": "+3", "sites_where_it_is_the_lowest_of_the_charges_tried_somewhere_in_the_gap": 6, "sites_by_unpaired_electrons": {"0": 6}, "bonds_of_the_added_Al": {"O": {"mean_number": 4.7, "mean_length_angstrom": 1.85}}, "formation_energy_in_r2scan_ev": {"mean": -8.29, "standard_deviation": 0.89, "sites": 6}}, {"charge": "+2", "sites_by_where_its_carriers_lie": {"some spread over the cell": 5, "some trapped elsewhere in the film": 1}, "sites_where_it_is_the_lowest_of_the_charges_tried_somewhere_in_the_gap": 0, "sites_by_unpaired_electrons": {"1": 1}, "sites_by_element_with_most_spin": {"Ga": 1}, "spin_on_the_added_Al_where_the_state_has_unpaired_electrons": {"mean": 0.01, "sites": 1}, "bonds_of_the_added_Al": {"O": {"mean_number": 4.0, "mean_length_angstrom": 1.78}}, "formation_energy_in_r2scan_ev": {"mean": -5.11, "sites": 1}}, {"charge": "+1", "sites_by_where_its_carriers_lie": {"some spread over the cell": 4, "some trapped elsewhere in the film": 2}, "sites_where_it_is_the_lowest_of_the_charges_tried_somewhere_in_the_gap": 1, "sites_by_unpaired_electrons": {"0": 2}, "bonds_of_the_added_Al": {"O": {"mean_number": 4.0, "mean_length_angstrom": 1.77}}, "formation_energy_in_r2scan_ev": {"mean": -3.92, "sites": 1}}], "film": {"cells": 6, "atoms_in_a_cell": {"Ga": 15, "In": 15, "O": 60, "Zn": 15}, "atoms_of_all_its_cells_by_number_of_bonds_in_r2scan": {"Ga": {"4": 48, "5": 37, "6": 5}, "In": {"5": 43, "6": 47}, "O": {"2": 1, "3": 147, "4": 210, "5": 2}, "Zn": {"3": 1, "4": 60, "5": 28, "6": 1}}, "density_in_r2scan_rvv10_g_per_cm3": 6.09, "static_dielectric_constant_in_r2scan": 12.78, "electronic_dielectric_constant_in_r2scan": 4.14, "gap_in_hse06_ev": 2.69, "gap_in_r2scan_ev": 1.5, "cells_found_to_trap_one_hole_stably_with_nothing_added_in_hse06": "6 of 6", "level_of_that_hole_above_valence_edge_in_hse06_ev": {"mean": 0.62, "standard_deviation": 0.11, "sites": 6}, "cells_found_to_trap_one_electron_stably_with_nothing_added_in_hse06": "0 of 6"}, "run_times": ["a batch of r²SCAN relaxations in our DFT code, 90 runs (105 to 106 atoms): 16 to 974 s each on 16 vCPUs (AMD EPYC).", "a batch of r²SCAN single points in our DFT code, 6 runs (105 atoms): 10 to 14 s each on 16 vCPUs (AMD EPYC).", "a batch of HSE06 relaxations in our DFT code, 31 runs (105 to 106 atoms): 92 to 894 s each on 16 vCPUs (AMD EPYC, Intel Xeon).", "a batch of HSE06 single points in our DFT code, 6 runs (105 atoms): 35 to 43 s each on 16 vCPUs (AMD EPYC)."]}